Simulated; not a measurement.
{"formula": "CsPuP2S7", "space_group": "P2_1/c", "property": "effective masses", "method": {"name": "r²SCAN+rVV10 without spin–orbit coupling or phonons, as the bare bands' conductivity masses, averaged over each edge's carriers at 300 K", "program": "The DFT code and BoltzTraP2 26.3.1"}, "notes": ["A carrier's mass is the harmonic mean over directions.", "The distance to the next band is the least at one k-point, among the states within 0.1 eV of the edge.", "A density-of-states mass is that of one band with both spins which would hold as many carriers.", "The moments are held in their order, which a real crystal may have lost at 300 K. Another order, even of nearly the same energy, can halve or double a heavy mass.", "Values are capped at 50 mₑ. A heavier mass is only rough, and the interpolation's noise can make it far too light.", "In reality an actinide's 5f bands are much changed by spin–orbit coupling and by correlation, which are left out, so the figures for any edge that is made of them are only a rough guide.", "Coordinates of k are in the reciprocal axes of the conventional cell.", "The remaining notes are on the crystal's structure and ground state.", "A partly filled 5f shell has several states in r²SCAN, and a calculation can end in one that is up to 0.1 eV per atom above the lowest, with another gap and another ranking of the magnetic orders.", "r²SCAN puts the filled 5f levels of plutonium too high and the empty ones too low, so the real gap may be much wider than r²SCAN's.", "With spin–orbit coupling a gap in r²SCAN+rVV10 is usually too narrow, so it needn't be nearer the real one than the gap without.", "r²SCAN+rVV10 can choose the wrong magnetic order, or give one to a crystal that really has none."], "caution": "Some of these results are doubtful; see the notes after them.", "values": {"electron_mass_mₑ": "over 50", "electron_masses_by_direction_mₑ": {"along c": 42, "along b": "over 50", "along a": "over 50"}, "electron_density_of_states_mass_mₑ": 12, "effective_density_of_conduction_states_at_300_K_per_cm3": 1e+21, "conduction_bottom_at": "near k = (0.5, 0, −0.42)", "distance_to_the_next_conduction_band_of_its_spin_eV": 0.0, "distance_to_the_conduction_bottom_of_the_other_spin_eV": 1.03, "hole_mass_mₑ": "over 50", "hole_masses_by_direction_mₑ": {"along c": 31, "along b": "over 50", "along a": "over 50"}, "hole_density_of_states_mass_mₑ": 11, "effective_density_of_valence_states_at_300_K_per_cm3": 8.7e+20, "valence_top_at": "zone-boundary point k = (0.5, 0, 0)", "distance_to_the_next_valence_band_of_its_spin_eV": 0.0, "distance_to_the_valence_top_of_the_other_spin_eV": 1.07}, "structure": {"cell": {"a": 10.141, "b": 12.497, "c": 9.018, "beta": 91.17}, "sites": [["Cs", "4e", 0.0978, 0.1997, 0.1351], ["Pu", "4e", 0.3654, 0.6405, 0.6057], ["P", "4e", 0.2409, 0.6037, 0.9749], ["P", "4e", 0.3208, 0.0357, 0.8005], ["S", "4e", 0.1454, 0.5617, 0.786], ["S", "4e", 0.1543, 0.7071, 0.1127], ["S", "4e", 0.1768, 0.5258, 0.4252], ["S", "4e", 0.2602, 0.0509, 0.5736], ["S", "4e", 0.3577, 0.1906, 0.8537], ["S", "4e", 0.4185, 0.6671, 0.9252], ["S", "4e", 0.4835, 0.5581, 0.3213]], "relaxed_in": "r²SCAN+rVV10", "starting_structure": "a measured one from the Crystallography Open Database"}, "ground_state": {"method": "r²SCAN+rVV10", "program": "dft", "energy_above_hull_meV_per_atom": 0, "magnetic_order": "ferromagnetic", "kind_of_order_is_decided_in_this_method": false}, "notes_on_the_results": {"notes": ["Electrons, whose edge lies at a point near k = (0.5, 0, −0.42): 42.5 mₑ along c, 65 along b and 260 along a, with a harmonic mean of 70. Their density-of-states mass, that of one band with both spins which would hold as many carriers as all their valleys do, is 12.0 mₑ. At the edge's own wavevector, the next band of its spin lies 0.01 eV higher. Among the states within 0.1 eV of the edge, that vertical distance falls to zero. The other spin's edge lies about 1.03 eV higher.", "Holes, whose edge lies at the zone-boundary point k = (0.5, 0, 0): 30.6 mₑ along c, 66 along b and 330 along a, with a harmonic mean of 59. Their density-of-states mass, that of one band with both spins which would hold as many carriers as all their valleys do, is 10.6 mₑ. At the edge's own wavevector, the next band of its spin lies 0.04 eV lower. Among the states within 0.1 eV of the edge, that vertical distance falls to zero. The other spin's edge lies about 1.07 eV lower.", "HSE06 puts the conduction bottom at zone-boundary point k = (0.5, 0, 0), so the electrons' masses may differ from these.", "HSE06 puts the valence top at zone-boundary point k = (0.5, 0.5, 0), so the holes' masses may differ from these.", "The gap of these bands, 0.92 eV, is well under HSE06's, 3.17, so their edges may be other states than the real ones, or have other shapes.", "The interpolation failed our checks on a uniform k-mesh of 54 points, so these masses are from one of 144, with any finer points near the band edges.", "The remaining notes are on the crystal's structure and ground state.", "The ground state's moments on plutonium are the spins alone, without the orbital moments that spin–orbit coupling brings. The real moments on plutonium, and their order, may be quite different, or they may vanish.", "The magnetic order is undecided, since the lowest states are too close to rank with confidence.", "The ground state's band edges weren't searched for again with spin–orbit coupling, so its gap with that may be too wide."], "on_the_method": {"known_error": "We have no test on magnets or on bands as narrow as its electrons' and holes', whose masses depend strongly on the functional, and whose real carriers often hop as small polarons."}}, "run_times": {"this_property": ["r²SCAN+rVV10 single point with band energies, 15 runs (44 atoms, 32 k-points, spin-polarised): from 3.9 min (bands at 2 k-points) to 12 min (bands at 160 k-points) on 16 vCPUs (AMD EPYC), summing to 2.1 h.", "BoltzTraP2, band interpolation and Boltzmann transport, 2 runs (44 atoms, 18 bands): 3 s (37 irreducible k-points) and 6 s (251 irreducible k-points) on 4 vCPUs (AMD EPYC).", "Together these used 34 vCPU-hours."]}}